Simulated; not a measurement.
{"formula": "C16H14FeN6S4", "space_group": "P-1", "property": "surface energy and band edges", "of": {"face": "(0 1 0)", "terminations": ["S (out of CNS), with C (out of C2H) at 0.64 Å, S at 0.81 Å, N at 1.09 Å, C at 1.44 Å and N at 1.88 Å beneath it as cut", "H, with CH (out of C2H) at 1.04 Å, H at 1.19 Å, CN (out of CNS) at 1.65 Å and H at 2.23 Å beneath it as cut"]}, "method": {"name": "r²SCAN+rVV10 on a slab", "program": "dft"}, "notes": ["The cut isn't flat, but goes round some atoms.", "The cut breaks only hydrogen bonds, 1.7 H···N (2.11 Å) per nm², for the two new faces together.", "The slab's two sides differ, so its energy and stress are their means, and any pair of numbers is in the order of the terminations.", "The slab is bare and stoichiometric. A learned potential (PET-OMat) chose its cut.", "The remaining notes are on the crystal's structure and ground state.", "Without a U, the gap in r²SCAN+rVV10 of a compound with moments on an open d shell can be several times too narrow.", "r²SCAN+rVV10 can choose the wrong magnetic order, or give one to a crystal that really has none."], "caution": "Some of these results are doubtful; see the notes after them.", "values": {"mean_surface_energy_J_per_m2": null, "ionisation_energy_eV": null, "electron_affinity_eV": null}, "structure": {"cell": {"a": 5.664, "b": 9.022, "c": 10.509, "alpha": 105.32, "beta": 102.64, "gamma": 102.81}, "sites": [["Fe", "1a", 0, 0, 0], ["C", "2i", 0.0233, 0.4214, 0.7926], ["C", "2i", 0.039, 0.9062, 0.7002], ["C", "2i", 0.1047, 0.4932, 0.2724], ["C", "2i", 0.3438, 0.801, 0.2887], ["C", "2i", 0.3608, 0.5633, 0.3479], ["C", "2i", 0.4153, 0.81, 0.9802], ["C", "2i", 0.4797, 0.7197, 0.3545], ["C", "2i", 0.498, 0.5243, 0.5761], ["N", "2i", 0.0426, 0.0403, 0.2093], ["N", "2i", 0.0988, 0.7288, 0.2178], ["N", "2i", 0.2527, 0.8648, 0.0012], ["H", "2i", 0.0036, 0.7935, 0.1709], ["H", "2i", 0.0052, 0.3722, 0.2639], ["H", "2i", 0.2211, 0.468, 0.8531], ["H", "2i", 0.3009, 0.4938, 0.5776], ["H", "2i", 0.3222, 0.2208, 0.5875], ["H", "2i", 0.4217, 0.9227, 0.2907], ["H", "2i", 0.4176, 0.3459, 0.3741], ["S", "2i", 0.1503, 0.8308, 0.5779], ["S", "2i", 0.359, 0.2668, 0.0504]], "relaxed_in": "r²SCAN+rVV10", "starting_structure": "a measured one from the Crystallography Open Database", "slab": {"atoms": 123, "thickness_A": 24.9, "surface_cell": {"a": 5.66, "b": 10.51, "gamma": 77.4}}}, "ground_state": {"method": "r²SCAN+rVV10", "program": "dft", "energy_above_hull_meV_per_atom": 221, "magnetic_order": "ferromagnetic", "kind_of_order_is_decided_in_this_method": false}, "notes_on_the_results": {"notes": ["As cut, the slab seems to have an electric field inside, from a polar cut or from charge that passes between its sides, and it wasn't relaxed. Another termination of this face needn't have one. Such a field tilts a slab's levels, and makes its energy depend on its thickness. So its figures are unreliable, and none is given as a value.", "The remaining notes are on the crystal's structure and ground state.", "The magnetic order is undecided, since the lowest states are too close to rank with confidence."], "on_the_method": {"known_error": "None applies, since it gives no value."}}, "run_times": {"this_property": ["The learned potential PET-OMat, first guess at the structure, which DFT may not use (41 atoms): 33 s on 4 vCPUs (AMD EPYC).", "The learned potential PET-OMat, screening and relaxations of candidate slabs, 6 runs: from 8 s (at most 96 atoms) to 17 min (at most 200 atoms, 10 faces) on 16 vCPUs, summing to 39 min.", "r²SCAN+rVV10 relaxation in a fixed cell, 8 runs (spin-polarised, cell with vacuum): from 2.9 min (82 atoms, 28 k-points, 7 steps) to 14 min (123 atoms, 28 k-points, 18 steps) on 16 vCPUs (AMD EPYC), summing to 45 min.", "r²SCAN+rVV10 single point, 17 runs (spin-polarised): from 23 s (41 atoms, 70 k-points) to 7.5 min (123 atoms, 60 k-points, cell with vacuum) on 16 vCPUs, summing to 39 min.", "r²SCAN+rVV10 single point with band energies, 5 runs (spin-polarised): from 16 s (41 atoms, 16 k-points, bands at 1 k-point) to 7.3 min (123 atoms, 50 k-points, bands at 22 k-points, cell with vacuum) on 16 vCPUs (AMD EPYC), summing to 17 min.", "HSE06 single point with band energies (41 atoms, 16 k-points, bands at 4 k-points, spin-polarised): 83 s on 16 vCPUs (AMD EPYC).", "HSE06 single point, 3 runs (spin-polarised, cell with vacuum): from 7.0 min to 16 min (both of those: 82 atoms, 8 k-points) on 16 vCPUs (AMD EPYC), summing to 32 min.", "Together these used 46 vCPU-hours.", "These runs were for 4 cuts of its faces together."]}}